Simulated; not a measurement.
{"formula": "AlTeS2", "space_group": "R-3m", "property": "Bader charges", "method": {"name": "r²SCAN, with Bader's analysis of the density", "program": "our DFT code", "known_error": "In our tests on over 100 crystals, our DFT code's and VASP's mean charges of an element differed by 0.01 e in the median, and by about 0.3 e at most, in perchlorates, where our DFT code's match a calculation with all the electrons."}, "notes": ["A Bader charge is not an oxidation state: in a salt it's usually smaller, and in an alloy it also counts how the atoms share the space.", "Our own script averages the atoms' charges, and gives any maximum of the density on a bond between two like atoms of a non-metal or metalloid to those atoms.", "Electrons between the atoms, as in an electride, count as an atom's unless the density has a maximum there.", "The values leave out spin–orbit coupling."], "structure": {"cell": {"a": 3.555, "c": 23.667}, "sites": [["Al", "3a", 0, 0, 0], ["Te", "3b", 0, 0, 0.5], ["S", "6c", 0, 0, 0.3875]], "relaxed_in": "r²SCAN", "starting_structure": "a calculated one from the Open Quantum Materials Database"}, "values": {"mean_charges_e": {"Al": 2.36, "Te": 0.36, "S": -1.36}, "mean_basin_volumes_Å3": {"Al": 4.7, "Te": 30.4, "S": 25.6}}, "ground_state": {"method": "r²SCAN", "program": "our DFT code", "energy_above_hull_meV_per_atom": 89, "magnetic_order": "none"}, "run_times": {"this_property": ["Our DFT code, r²SCAN single point with Bader charges (4 atoms, 2,700 k-points): 20 s on 4 vCPUs (AMD EPYC)."]}}